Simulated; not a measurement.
{"formula": "TbNiGe3", "space_group": "Cmmm", "property": "electron–phonon coupling and superconductivity", "method": {"name": "Harmonic phonons and their coupling to the electrons by linear response in r²SCAN, without spin–orbit coupling, and then the isotropic Eliashberg equations, with an assumed μ* of 0.13, the conventional value (arXiv:cond-mat/9604124), which we take at the phonons' root mean square energy", "program": "our DFT code", "known_error": "In our tests on 39 superconductors it gave 0.3 to 5.5 times the measured transition temperature, and typically 1.3 times, on 20 its λ was typically 1.5 times the value inferred from experiment, and a few metals that hardly superconduct, or don't, got transitions of up to 12 K, but no crystal in those tests has 4f moments."}, "notes": ["The mesh of phonons stands for a supercell 12 Å wide. The electrons' smearing of 0.4 eV, with which the phonons were calculated, can hide a weak charge-density wave. For the sums over the Fermi surface, the phonons and their coupling were interpolated onto a much denser mesh.", "The 4f moments of Tb, which would break the pairs and could remove any transition, are left out.", "Our own script gets the gap at 0 K, which is Δ and not 2Δ, from the isotropic transition by Mitrović's fit, the coherence length from that gap, and the penetration depth from λ and the plasma energy, as means over directions for a crystal without defects.", "The remaining notes are on the crystal's structure and ground state.", "Tb is calculated as trivalent, with its 4f electrons held in the core, so their moment and levels are left out. Its PAW file is pslibrary's, regenerated with an added f projector that was set by agreement with VASP."], "caution": "Some of these results are doubtful; see the notes after them.", "values": {"electron_phonon_coupling_lambda": 0.44, "lambda_by_the_element_that_moves": {"Tb": 0.12, "Ni": 0.06, "Ge": 0.26}, "three_lowest_branches_share_of_lambda_percent": 15, "most_strongly_coupled_share_of_the_zone_that_gives_half_of_lambda_percent": 34, "superconducting_temperature_without_4f_moments_K": 0.46, "superconducting_temperature_at_other_mu_star_without_4f_moments_K": {"0.10": 0.93, "0.16": 0.19}, "superconducting_temperature_anisotropic_without_4f_moments_K": 0.71, "superconducting_temperature_by_mcmillans_formula_without_4f_moments_K": 0.52, "superconducting_temperature_by_allen_and_dynes_formula_without_4f_moments_K": 0.53, "superconducting_gap_without_4f_moments_meV": 0.07, "london_penetration_depth_without_4f_moments_nm": 57, "coherence_length_without_4f_moments_nm": 1500, "sommerfeld_coefficient_with_phonon_enhancement_mJ_per_K2_per_mol_of_formula_units": 4.0, "states_of_both_spins_at_fermi_level_per_eV_per_atom": 0.24, "plasma_energy_eV": 4.2, "root_mean_square_fermi_speed_1e6_m_per_s": 0.7, "coupling_weighted_logarithmic_mean_phonon_energy_meV": 13, "coupling_weighted_root_mean_square_phonon_energy_meV": 15, "lambda_times_mean_square_phonon_energy_meV2": 100, "phonon_energy_below_which_half_of_lambda_lies_meV": 12, "highest_phonon_energy_meV": 38}, "structure": {"cell": {"a": 4.074, "b": 21.484, "c": 4.08}, "sites": [["Tb", "4i", 0, 0.1684, 0], ["Ni", "4j", 0, 0.39, 0.5], ["Ge", "4i", 0, 0.4428, 0], ["Ge", "4j", 0, 0.0574, 0.5], ["Ge", "4j", 0, 0.2836, 0.5]], "relaxed_in": "r²SCAN", "starting_structure": "a calculated one from the Materials Project"}, "ground_state": {"method": "r²SCAN", "program": "our DFT code", "energy_above_hull_meV_per_atom": 0, "magnetic_order_without_4f_moments": "none"}, "notes_on_the_results": {"notes": ["The anisotropic transition temperature is from equations that let the gap vary over the Fermi surface, and follow the density of states away from the Fermi level. At a quarter of that temperature, the middle 90% of the states at the Fermi level have gaps of 0.033 to 0.138 meV, a spread of 115% of their mean. With a transition under 1 K, that spread is unsure, and isn't among the values.", "With an eighth of the points on the mesh for the Fermi surface, λ comes out 2% lower, and the transition within 0.1 K. The full mesh's density of states is within 3% of the converged one. The phonons' own mesh wasn't refined. The phonons were calculated directly at none of the wavevectors that would double the primitive cell, so an instability there could be missed.", "A run warned that the anisotropic equations gave gaps of both signs. An assumed μ* can then stand for too little repulsion, so their transition temperature may be too high."]}, "run_times": {"this_property": ["Our DFT code, r²SCAN single point, 2 runs (10 atoms): 8 s (60 k-points) and 28 s (560 k-points) on 4 vCPUs (AMD EPYC).", "Our DFT code, r²SCAN relaxation (10 atoms, 243 k-points, 3 steps): 11 s on 16 vCPUs (AMD EPYC).", "Our DFT code, r²SCAN DFPT electron–phonon coupling with its ground state, Boltzmann resistivity and Eliashberg equations (10 atoms, 243 k-points, 9-point q-mesh, 4,608-point fine k- and q-mesh): 41 min on 60 vCPUs (Intel Xeon).", "Together these used 41 vCPU-hours."]}}